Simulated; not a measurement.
{"formula": "ScZrV2O6", "space_group": "P1", "property": "effective masses", "method": {"name": "r²SCAN+U without spin–orbit coupling or phonons, as the bare bands' conductivity masses, averaged over each edge's carriers at 300 K", "program": "The DFT code and BoltzTraP2 26.3.1"}, "notes": ["A carrier's mass is the harmonic mean over directions.", "The distance to the next band is the least at one k-point, among the states within 0.1 eV of the edge.", "The moments are held in their order, which a real crystal may have lost at 300 K. Another order, even of nearly the same energy, can halve or double a heavy mass.", "Values are capped at 50 mₑ. A heavier mass is only rough, and the interpolation's noise can make it far too light.", "These masses can depend strongly on the U, and with the same U two codes differed by a quarter in one of our tests. Real carriers in such a crystal may hop as small polarons, which are left out.", "The remaining notes are on the crystal's structure and ground state.", "In our tests on oxides, the gap in r²SCAN with a U missed measured ones by 0.5 eV on average, and was about as often too wide as too narrow.", "r²SCAN+U can choose the wrong magnetic order, or give one to a crystal that really has none.", "With a U, an order of the d orbitals can distort a crystal far more than it really does."], "caution": "Some of these results are doubtful; see the notes after them.", "values": {"electron_mass_mₑ": "over 50", "electron_masses_by_direction_mₑ": {"at 10° from c": "over 50", "at 9° from [1−10]": "over 50", "at 23° from the normal to the bc plane": "over 50"}, "electron_density_of_states_mass_mₑ": 29, "effective_density_of_conduction_states_at_300_K_per_cm3": 3.9e+21, "distance_to_the_next_conduction_band_of_its_spin_eV": 0.88, "hole_mass_mₑ": 10, "hole_masses_by_direction_mₑ": {"at 2° from c": 3.9, "at 25° from b": 40, "at 2° from the normal to the bc plane": "over 50"}, "hole_density_of_states_mass_mₑ": 9.8, "effective_density_of_valence_states_at_300_K_per_cm3": 7.7e+20, "distance_to_the_next_valence_band_of_its_spin_eV": 0.06}, "structure": {"cell": {"a": 5.232, "b": 5.249, "c": 5.595, "alpha": 117.37, "beta": 90.07, "gamma": 119.6}, "sites": [["Sc", "1a", 0, 0, 0], ["Zr", "1a", 0.5035, 0.9995, 0.5025], ["V", "1a", 0.2998, 0.5914, 0.8908], ["V", "1a", 0.7981, 0.5865, 0.3855], ["O", "1a", 0.0971, 0.7743, 0.1735], ["O", "1a", 0.1957, 0.7675, 0.6839], ["O", "1a", 0.3942, 0.4868, 0.1753], ["O", "1a", 0.5782, 0.4821, 0.6854], ["O", "1a", 0.6903, 0.0815, 0.181], ["O", "1a", 0.9031, 0.0932, 0.6814]], "relaxed_in": "r²SCAN+U (U = 1 eV on V)", "starting_structure": "a calculated one from the Alexandria database"}, "ground_state": {"method": "r²SCAN+U", "program": "dft", "energy_above_hull_meV_per_atom": 38, "magnetic_order": "antiferromagnetic"}, "notes_on_the_results": {"notes": ["Electrons: 50 mₑ at 10° from c, 170 at 9° from [1−10] and 340 at 23° from the normal to the bc plane, with a harmonic mean of 100. Their density-of-states mass, with all bands and valleys, is 29.1 mₑ. At the edge's own wavevector, the next band of its spin lies 1.22 eV higher. Among the states within 0.1 eV of the edge, that vertical distance falls to about 0.88 eV.", "Holes: 3.92 mₑ at 2° from c, 39.8 at 25° from b and 90 at 2° from the normal to the bc plane, with a harmonic mean of 10.3. Their density-of-states mass, with all bands and valleys, is 9.80 mₑ. At the edge's own wavevector, the next band of its spin lies 0.12 eV lower. Among the states within 0.1 eV of the edge, that vertical distance falls to about 0.06 eV.", "The gap of these bands, 0.73 eV, is well under HSE06's, 1.71, but HSE06 can overstate the gaps of such compounds, so either may be the nearer.", "The magnetic cell is twice as large as the crystal's primitive cell. That folds the bands, so the next band can be the same one, brought from another wavevector.", "The remaining notes are on the crystal's structure and ground state.", "The crystal's relaxation began in space group R3 with 10 atoms in the primitive cell, and didn't keep that symmetry.", "Against the structure on which the magnetic orders were first compared, the lowest one's relaxation strains the crystal by up to 1.0%."], "on_the_method": {"known_error": "We have no test on magnets or on bands as narrow as its electrons' and holes', whose masses depend strongly on the functional and the U, and whose real carriers often hop as small polarons."}}, "run_times": {"this_property": ["r²SCAN+U single point with band energies, 5 runs (20 atoms, 256 k-points, spin-polarised): from 42 s (bands at 1 k-point) to 1.9 min (bands at 320 k-points) on 16 vCPUs (AMD EPYC), summing to 7.2 min.", "BoltzTraP2, band interpolation and Boltzmann transport (20 atoms, 8 bands, 373 irreducible k-points): 5 s on 4 vCPUs (AMD EPYC).", "Together these used 1.9 vCPU-hours."]}}